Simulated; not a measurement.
{"formula": "Ba2Zn3In4Ge", "space_group": "P-4m2", "property": "Bader charges", "method": {"name": "r²SCAN, with Bader's analysis of the density", "program": "our DFT code", "known_error": "In our tests on over 100 crystals, our DFT code's and VASP's mean charges of an element differed by 0.01 e in the median, and by about 0.3 e at most, in perchlorates, where our DFT code's match a calculation with all the electrons."}, "notes": ["Sites are numbered by element in the order of the structure's list, and are given only where an element's atoms differ by 0.05 e or more.", "A Bader charge is not an oxidation state: in a salt it's usually smaller, and in an alloy it also counts how the atoms share the space.", "Our own script averages the atoms' charges, and gives any maximum of the density on a bond between two like atoms of a non-metal or metalloid to those atoms.", "Electrons between the atoms, as in an electride, count as an atom's unless the density has a maximum there."], "values": {"mean_charges_e": {"Ba": 1.24, "Zn": -0.32, "In": -0.21, "Ge": -0.67}, "charges_of_unlike_sites_e": {"Zn1": -0.25, "Zn2": -0.36}, "mean_basin_volumes_Å3": {"Ba": 28.1, "Zn": 21.8, "In": 27.5, "Ge": 26.3}}, "structure": {"cell": {"a": 4.736, "c": 11.484}, "sites": [["Ba", "2g", 0, 0.5, 0.2422], ["Zn", "1a", 0, 0, 0], ["Zn", "2g", 0, 0.5, 0.6342], ["In", "1c", 0.5, 0.5, 0.5], ["In", "1d", 0, 0, 0.5], ["In", "2g", 0, 0.5, 0.8705], ["Ge", "1b", 0.5, 0.5, 0]], "relaxed_in": "r²SCAN", "starting_structure": "a calculated one from the Alexandria database"}, "ground_state": {"method": "r²SCAN", "program": "our DFT code", "energy_above_hull_meV_per_atom": 54, "magnetic_order": "none"}, "run_times": {"this_property": ["Our DFT code, r²SCAN single point with Bader charges (10 atoms, 384 k-points): 46 s on 4 vCPUs (AMD EPYC)."]}}